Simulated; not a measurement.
{"formula": "Fe2Pt9Zn", "space_group": "P4/mmm", "property": "magnetic ground state among collinear orders", "method": {"name": "r²SCAN", "program": "dft", "known_error": "On metals of V to Ni other than oxides and halides in our tests, it told rightly whether a magnet has a net moment or is an antiferromagnet in 82 of 96, made strong magnets' net moments 14% too large on average, and gave moments to 13 of 22 that have no magnetic order. Its competing phases and elements may have used any of our builds. Put on one zero, their energies agreed within 0.13 meV per atom in nine of ten, but about one magnetic run in fifty ended in another state."}, "notes": ["The moments are spins alone, and a site's is that within a sphere whose radius is about 0.4 of its atom's shortest bond.", "A label such as Pt4 counts that element's sites, in the structure's order.", "The values with spin–orbit coupling rest on a further run, with no atom moved and the spins started along c. All the others leave it out.", "Plain r²SCAN's moments in the antiferromagnetic metals that we tested were about right where the measured ones are large, but 1 to 2 μB too high where those are about 2 μB or less. Plain r²SCAN also gives moments, small or large, to many metals that have no magnetic order."], "caution": "Some of these results are doubtful; see the notes after them.", "values": {"magnetic_order": "antiferromagnetic", "kind_of_order_is_decided_in_this_method": true, "net_moment_μB_per_formula_unit": 0.0, "site_moments_μB": {"Fe": [3.59, -3.59], "Pt4": [0.11, -0.11, 0.0]}, "with_spin_orbit": {"sizes_of_spin_moments_μB": {"Fe": 3.57}}, "without_it_on_the_same_k_points": {"sizes_of_spin_moments_μB": {"Fe": 3.59}}, "list_of_orders": [{"order": "parallel spins", "energy_meV_per_magnetic_atom": 0}, {"order": "the ground state's order (spins opposed in half of the Fe–Fe pairs at 3.89 Å, all at 3.96 Å and all at 7.69 Å)", "energy_meV_per_magnetic_atom": 1.0}, {"order": "spins opposed in half of the Fe–Fe pairs at 3.89 Å, all at 3.96 Å and none at 7.69 Å", "energy_meV_per_magnetic_atom": 3.5}, {"order": "spins opposed in half of the Fe–Fe pairs at 3.89 Å, none at 3.96 Å and all at 7.69 Å", "energy_meV_per_magnetic_atom": 4.9}, {"order": "spins opposed in all of the Fe–Fe pairs at 3.89 Å, none at 3.96 Å and none at 7.69 Å", "energy_meV_per_magnetic_atom": 19.7}]}, "structure": {"cell": {"a": 3.883, "c": 11.678}, "sites": [["Fe", "2g", 0, 0, 0.3311], ["Pt", "1c", 0.5, 0.5, 0], ["Pt", "2e", 0, 0.5, 0.5], ["Pt", "2h", 0.5, 0.5, 0.3343], ["Pt", "4i", 0, 0.5, 0.1685], ["Zn", "1a", 0, 0, 0]], "relaxed_in": "r²SCAN", "starting_structure": "a calculated one from the Alexandria database"}, "ground_state": {"method": "r²SCAN", "program": "dft", "energy_above_hull_meV_per_atom": 0}, "notes_on_the_results": {"notes": ["By their coarse meshes of k-points, the list's energies can be several meV off.", "Spins are opposed in half of the Fe–Fe pairs at 3.88 Å and in all at 3.95 Å. The spins form (102) layers 1.1 to 2.2 Å apart, two up and two down.", "This is the lowest state found from 15 collinear starts. The list's distances and energies, per Fe, are from rougher runs with fewer k-points, on the structure relaxed from parallel spins. With the two compared states relaxed and with the full k-points, this state lies 6.1 meV per Fe below parallel spins. The list leaves out further states, from +6.7 up."]}}